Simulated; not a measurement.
{"formula": "Nb3Cu", "space_group": "P4/nmm", "property": "relaxed structure and formation energy", "method": {"name": "r²SCAN", "program": "dft", "known_error": "On alloys and other crystals with few anions or none in our tests, it missed measured formation enthalpies by 0.05 eV per atom and volumes by 1.5% on average. Its competing phases and elements may have used any of our builds. Put on one zero, their energies agreed within 0.13 meV per atom in nine of ten, but about one magnetic run in fifty ended in another state."}, "notes": ["A learned potential took the relaxation's first steps, and DFT finished it. No distortion of lower symmetry was looked for, except any that an order of spins or orbitals brings, so the crystal may be unstable against one.", "The hull is built from a list of measured and predicted phases of these elements, in the same method. Most of those were relaxed by a learned potential and then loosely by DFT, which in a few left the potential's cell as it was.", "In our tests the cohesive energies of 22 transition metals missed by 0.4 eV per atom on average, and a compound carries its elements' errors in proportion.", "The states at the Fermi level are averaged over about 0.1 eV.", "A label such as Nb1 counts that element's sites, in the structure's order.", "The formation energy is relative to bcc Nb and fcc Cu."], "structure": {"origin_choice": 2, "cell": {"a": 3.286, "c": 12.261}, "sites": [["Nb", "2c", 0.25, 0.25, 0.0711], ["Nb", "2c", 0.25, 0.25, 0.3319], ["Nb", "2c", 0.25, 0.25, 0.7974], ["Cu", "2c", 0.25, 0.25, 0.5498]], "relaxed_in": "r²SCAN", "before_relaxation": {"source": "a calculated one from the Alexandria database", "space_group": "P4/nmm", "origin_choice": 2, "cell": {"a": 3.31, "c": 12.353}, "sites": [["Nb", "2c", 0.25, 0.25, 0.0702], ["Nb", "2c", 0.25, 0.25, 0.3306], ["Nb", "2c", 0.25, 0.25, 0.798], ["Cu", "2c", 0.25, 0.25, 0.5503]]}}, "values": {"formation_energy_eV_per_atom": 0.025, "energy_above_hull_meV_per_atom": 33, "cohesive_energy_eV_per_atom": 5.77, "band_gap_eV": 0.0, "states_at_fermi_level_per_eV_per_atom": 0.83, "unenhanced_sommerfeld_coefficient_mJ_per_K2_per_mol_of_atoms": 1.97, "density_g_per_cm3": 8.58, "volume_Å3_per_atom": 16.55, "magnetic_order": "none", "dimensions_of_bonding": 3, "is_polar": false, "nearest_neighbours_Å": {"Cu–Cu": 2.62, "Nb–Cu": 2.67, "Nb–Nb": 2.81}, "neighbours": {"Nb1": "14 Nb at 2.83 to 3.36 Å", "Nb2": "5 Cu (1 at 2.67 and 4 at 2.74 Å) and 9 Nb (4 at 2.81, 1 at 3.20 and 4 at 3.29 Å)", "Nb3": "13 Nb (8 at 2.81 to 2.83 and 5 at 3.29 to 3.36 Å) and 1 Cu at 3.04 Å", "Cu": "4 Cu at 2.62 Å and 6 Nb (1 at 2.67, 4 at 2.74 and 1 at 3.04 Å)"}, "lowest_mixture_of_other_formulas": [{"formula": "Nb", "share_of_atoms": 0.625}, {"formula": "NbCu2", "space_group": "P6/mmm", "share_of_atoms": 0.375, "formation_energy_eV_per_atom": -0.02, "structure_is_by_analogy": true}], "energy_above_that_mixture_meV_per_atom": 33}, "notes_on_the_results": {"notes": ["Another structure of this formula, one built by analogy with a form of Nb₃Au, in space group Cmmm, lies 6 meV per atom above the crystal.", "The relaxed crystal is itself among the listed phases, one from Alexandria.", "No lower state came from starting with parallel or opposed spins."]}, "run_times": {"relaxation_and_ground_state": ["The learned potential PET-MAD, first guess at the structure, which DFT may not use (8 atoms): 24 s on 4 vCPUs (AMD EPYC).", "r²SCAN single point, 13 runs (8 atoms): from 8 s (256 k-points, light settings) to 19 s (256 k-points, spin-polarised, light settings) on 4 vCPUs (AMD EPYC), summing to 3.0 min.", "r²SCAN relaxation (8 atoms, 256 k-points, 6 steps): 16 s on 4 vCPUs (AMD EPYC).", "r²SCAN relaxation (8 atoms, 676 k-points, 6 steps): 11 s on 16 vCPUs (AMD EPYC).", "r²SCAN single point with band energies (8 atoms, 324 k-points, bands at 175 k-points): 15 s on 4 vCPUs (AMD EPYC).", "Together these used 19 vCPU-minutes."]}}